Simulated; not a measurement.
{"formula": "Cs2KCu3P2", "space_group": "R-3m", "property": "relaxed structure and formation energy", "method": {"name": "r²SCAN+rVV10", "program": "dft"}, "notes": ["A learned potential took the relaxation's first steps, and DFT finished it. No distortion of lower symmetry was looked for, except any that an order of spins or orbitals brings, so the crystal may be unstable against one.", "The hull is built from a list of measured and predicted phases of these elements, in the same method. Most of those were relaxed by a learned potential and then loosely by DFT, which in a few left the potential's cell as it was.", "In our tests the cohesive energies of 22 transition metals missed by 0.4 eV per atom on average, and a compound carries its elements' errors in proportion.", "The formation energy is relative to bcc Cs, bcc K, fcc Cu and black P (measured enthalpies usually start from red P or else from white P, which lies higher).", "Our list of phases has no other structure of this formula, so none was compared.", "The gap in r²SCAN+rVV10 is typically 20 to 30% too narrow, by our tests."], "structure": {"cell": {"a": 6.097, "c": 20.163}, "sites": [["Cs", "6c", 0, 0, 0.4074], ["K", "3a", 0, 0, 0], ["Cu", "9d", 0.5, 0, 0.5], ["P", "6c", 0, 0, 0.2339]], "relaxed_in": "r²SCAN+rVV10", "before_relaxation": {"source": "a calculated one from the Open Quantum Materials Database", "space_group": "R-3m", "cell": {"a": 6.241, "c": 20.169}, "sites": [["Cs", "6c", 0, 0, 0.4074], ["K", "3a", 0, 0, 0], ["Cu", "9d", 0.5, 0, 0.5], ["P", "6c", 0, 0, 0.233]]}}, "values": {"formation_energy_eV_per_atom": -0.337, "energy_above_hull_meV_per_atom": 69, "cohesive_energy_eV_per_atom": 3.08, "band_gap_eV": 1.49, "gap_is_direct": false, "least_direct_gap_eV": 1.58, "density_g_per_cm3": 4.28, "volume_Å3_per_atom": 27.04, "magnetic_order": "none", "dimensions_of_bonding": 3, "is_polar": false, "nearest_neighbours_Å": {"Cu–P": 2.22, "Cs–P": 3.5, "K–Cu": 3.79}, "neighbours": {"Cs": "4 P (1 at 3.50 and 3 at 3.56 Å), 6 Cu at 3.57 Å, 1 Cs at 3.74 Å and 3 K at 3.82 Å", "K": "6 Cu at 3.79 Å and 6 Cs at 3.82 Å", "Cu": "2 P at 2.22 Å (180° apart), 4 Cu at 3.05 Å, 4 Cs at 3.57 Å and 2 K at 3.79 Å", "P": "3 Cu at 2.22 Å and 4 Cs (1 at 3.50 and 3 at 3.56 Å)"}, "lowest_mixture_of_other_formulas": [{"formula": "Cs3Cu3P2", "space_group": "R-3m", "share_of_atoms": 0.5, "formation_energy_eV_per_atom": -0.392, "structure_is_by_analogy": true}, {"formula": "CsK2Cu3P2", "space_group": "R-3m", "share_of_atoms": 0.5, "formation_energy_eV_per_atom": -0.42, "structure_is_from": "OQMD"}], "energy_above_that_mixture_meV_per_atom": 69}, "notes_on_the_results": {"notes": ["No moments survive from a start with parallel spins.", "The band gap is indirect, from the zone-boundary point k = (0, 0.5, 1) to the zone-boundary point k = (0, 0, 1.5). The least direct gap lies at the zone-boundary point k = (0, 0.5, 1). Here k is in the reciprocal axes of the conventional cell."], "on_the_method": {"known_error": "On compounds with a large volume per atom in our tests, it missed measured formation enthalpies by 0.06 eV per atom and volumes by 1.7% on average. Its competing phases and elements may have used any of our builds. Put on one zero, their energies agreed within 0.13 meV per atom in nine of ten, but about one magnetic run in fifty ended in another state."}}, "run_times": {"relaxation_and_ground_state": ["The learned potential PET-MAD, first guess at the structure, which DFT may not use (8 atoms): 9 s on 4 vCPUs (AMD EPYC).", "r²SCAN+rVV10 single point, 2 runs (8 atoms): 10 s (196 k-points) and 12 s (50 k-points, spin-polarised) on 4 vCPUs (Intel Xeon).", "r²SCAN+rVV10 relaxation (8 atoms, 50 k-points, 7 steps): 14 s on 4 vCPUs (Intel Xeon).", "r²SCAN+rVV10 single point with band energies, 2 runs (8 atoms, 50 k-points): 9 s (bands at 23 k-points) and 16 s (bands at 49 k-points) on 4 vCPUs (Intel Xeon).", "Together these used 4.7 vCPU-minutes."]}}